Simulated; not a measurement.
{"formula": "MnIn(BO3)2", "space_group": "P-1", "property": "infrared spectrum", "method": {"name": "r²SCAN+U (U = 1.7 eV on Mn), from the harmonic vibrations at Γ and the Born charges, with those charges from Berry phases, and with the electronic permittivity in HSE06", "program": "dft", "known_error": "In our tests of r²SCAN on 200 measured infrared and Raman lines of 41 crystals, half of the frequencies were within 1.6% and nine in ten within 7%, soft ones worst, but no intensity was compared with a measurement; none of those tests was on a magnet."}, "notes": ["In our tests HSE06's electronic permittivity was 5% below the measured one in MnO, and 7 to 25% below PBEsol+U's in four oxides.", "By symmetry, the optical modes are 12Ag, seen in Raman spectra alone; and 15Au, seen in infrared spectra alone.", "Only a few kinds of bond are examined in naming a mode's motion, so it may also stretch others.", "The lines are at their harmonic, transverse frequencies. Stability away from Γ wasn't calculated. Intensities are areas, averaged over directions and for a mole of the formula as it's written. A relative one has the largest as 100, and is null where symmetry forbids the line. Only the main shares of the kinetic energy are given.", "The remaining notes are on the crystal's structure and ground state.", "In our tests on oxides, the gap in r²SCAN with a U missed measured ones by 0.5 eV on average, and was about as often too wide as too narrow.", "r²SCAN+U can choose the wrong magnetic order, or give one to a crystal that really has none."], "caution": "Some of these results are doubtful; see the notes after them.", "values": {"infrared_active_lines": 15, "strongest_line_cm-1": 1186, "its_intensity_km_per_mol": 3060, "total_intensity_km_per_mol": 9078, "highest_polar_longitudinal_frequency_cm-1": 1419, "lines": [{"frequency_cm-1": 157, "symmetry": "Au", "relative_intensity": 6, "raman_active": false, "kinetic_energy": "O 55%, In 34%"}, {"frequency_cm-1": 181, "symmetry": "Au", "relative_intensity": 3, "raman_active": false, "kinetic_energy": "In 51%, Mn 23%, O 23%"}, {"frequency_cm-1": 206, "symmetry": "Au", "relative_intensity": 7, "raman_active": false, "kinetic_energy": "O 50%, In 40%"}, {"frequency_cm-1": 220, "symmetry": "Ag", "relative_intensity": null, "raman_active": true, "kinetic_energy": "O 86%", "motion": "shifts BO₃ groups"}, {"frequency_cm-1": 245, "symmetry": "Au", "relative_intensity": 9, "raman_active": false, "kinetic_energy": "Mn 49%, O 44%"}, {"frequency_cm-1": 250, "symmetry": "Au", "relative_intensity": 0, "raman_active": false, "kinetic_energy": "O 43%, Mn 33%, In 23%"}, {"frequency_cm-1": 260, "symmetry": "Ag", "relative_intensity": null, "raman_active": true, "kinetic_energy": "O 88%", "motion": "shifts BO₃ groups"}, {"frequency_cm-1": 300, "symmetry": "Au", "relative_intensity": 7, "raman_active": false, "kinetic_energy": "O 64%, Mn 25%"}, {"frequency_cm-1": 323, "symmetry": "Ag", "relative_intensity": null, "raman_active": true, "kinetic_energy": "O 88%"}, {"frequency_cm-1": 333, "symmetry": "Ag", "relative_intensity": null, "raman_active": true, "kinetic_energy": "O 94%", "motion": "turns BO₃ groups"}, {"frequency_cm-1": 353, "symmetry": "Au", "relative_intensity": 5, "raman_active": false, "kinetic_energy": "O 54%, Mn 30%"}, {"frequency_cm-1": 375, "symmetry": "Ag", "relative_intensity": null, "raman_active": true, "kinetic_energy": "O 97%", "motion": "turns BO₃ groups"}, {"frequency_cm-1": 434, "symmetry": "Au", "relative_intensity": 26, "raman_active": false, "kinetic_energy": "O 55%, Mn 29%", "motion": "stretches Mn–O"}, {"frequency_cm-1": 454, "symmetry": "Au", "relative_intensity": 13, "raman_active": false, "kinetic_energy": "O 51%, Mn 34%", "motion": "stretches Mn–O"}, {"frequency_cm-1": 483, "symmetry": "Ag", "relative_intensity": null, "raman_active": true, "kinetic_energy": "O 75%, B 25%"}, {"frequency_cm-1": 629, "symmetry": "Ag", "relative_intensity": null, "raman_active": true, "kinetic_energy": "O 91%", "motion": "bends BO₃ groups"}, {"frequency_cm-1": 641, "symmetry": "Ag", "relative_intensity": null, "raman_active": true, "kinetic_energy": "O 93%", "motion": "bends BO₃ groups"}, {"frequency_cm-1": 649, "symmetry": "Au", "relative_intensity": 5, "raman_active": false, "kinetic_energy": "O 89%", "motion": "bends BO₃ groups"}, {"frequency_cm-1": 673, "symmetry": "Au", "relative_intensity": 5, "raman_active": false, "kinetic_energy": "O 90%", "motion": "bends BO₃ groups"}, {"frequency_cm-1": 713, "symmetry": "Au", "relative_intensity": 21, "raman_active": false, "kinetic_energy": "B 69%, O 30%", "motion": "bends BO₃ groups"}, {"frequency_cm-1": 737, "symmetry": "Ag", "relative_intensity": null, "raman_active": true, "kinetic_energy": "B 60%, O 40%", "motion": "bends BO₃ groups"}, {"frequency_cm-1": 931, "symmetry": "Ag", "relative_intensity": null, "raman_active": true, "kinetic_energy": "O 99%", "motion": "stretches B–O symmetrically"}, {"frequency_cm-1": 942, "symmetry": "Au", "relative_intensity": 2, "raman_active": false, "kinetic_energy": "O 98%", "motion": "stretches B–O symmetrically"}, {"frequency_cm-1": 1182, "symmetry": "Ag", "relative_intensity": null, "raman_active": true, "kinetic_energy": "B 76%, O 24%", "motion": "stretches B–O antisymmetrically"}, {"frequency_cm-1": 1186, "symmetry": "Au", "relative_intensity": 100, "raman_active": false, "kinetic_energy": "B 74%, O 26%", "motion": "stretches B–O antisymmetrically"}, {"frequency_cm-1": 1274, "symmetry": "Au", "relative_intensity": 90, "raman_active": false, "kinetic_energy": "B 73%, O 27%", "motion": "stretches B–O antisymmetrically"}, {"frequency_cm-1": 1289, "symmetry": "Ag", "relative_intensity": null, "raman_active": true, "kinetic_energy": "B 75%, O 25%", "motion": "stretches B–O antisymmetrically"}]}, "structure": {"cell": {"a": 4.661, "b": 4.73, "c": 5.626, "alpha": 89.87, "beta": 66.55, "gamma": 62.04}, "sites": [["Mn", "1a", 0, 0, 0], ["In", "1g", 0, 0.5, 0.5], ["B", "2i", 0.4956, 0.7575, 0.2366], ["O", "2i", 0.2042, 0.0363, 0.2335], ["O", "2i", 0.2166, 0.2231, 0.7641], ["O", "2i", 0.4985, 0.4699, 0.2517]], "relaxed_in": "r²SCAN+U (U = 1.7 eV on Mn)", "starting_structure": "a calculated one from the Alexandria database"}, "ground_state": {"method": "r²SCAN+U", "program": "dft", "energy_above_hull_meV_per_atom": 10, "magnetic_order": "antiferromagnetic"}, "notes_on_the_results": {"notes": ["The second strongest line, at 1274 cm⁻¹, is 90% as strong as the strongest, so a small error could make them change places.", "The Born charges, as means over directions and each element's atoms, are 3.32 for Mn, 3.67 for In, 2.29 for B and −1.93 for O. A line's dipole needn't follow from the mean Born charges, since their principal values run from 0.76 to 3.23 for B and from −2.90 to −1.00 for O."]}, "run_times": {"this_property": ["r²SCAN+U finite-difference Γ-point phonons with their ground state (20 atoms, 90 k-points, spin-polarised): 4.6 min on 16 vCPUs (AMD EPYC).", "r²SCAN+U single point with Berry-phase polarisation, 31 runs (20 atoms, 140 k-points, spin-polarised): 17 to 58 s each on 16 vCPUs (Intel Xeon), summing to 20 min.", "HSE06 single point (20 atoms, 24 k-points, spin-polarised): 2.7 min on 16 vCPUs (Intel Xeon).", "HSE06 DFPT permittivity and Born charges with their ground state (20 atoms, 24 k-points, further k-points of its own for the field's response, spin-polarised): 7.1 min on 16 vCPUs (Intel Xeon).", "Together these used 9.1 vCPU-hours."]}}